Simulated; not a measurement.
{"series": "Ions by the loss of NH2 from MF(NH2)2, in the gas", "what_changes": "the central atom, M", "about": "These values are gathered from the members' own records, and the series may have further members that aren't given here. A pair of members is compared in the methods that have both. The methods disagree on it if two put it in opposite orders, each by more than any stated margin, and it's otherwise too close to tell if one is within that margin. Signs are counted likewise. A percentage is null where the mean size is within the margin. Agreement between methods doesn't show that they're right.", "quantities": [{"quantity": "the threshold at 0 K of dissociative attachment, with the electron on what is lost, in eV", "methods_and_checks": ["A threshold is the least energy that an electron has to bring for the parts at rest, with no barrier or resonance calculated, and a negative one means that the step gives out energy. Single points in PySCF, in a triple-zeta basis with diffuse functions (quadruple zeta for CCSD(T)), on ωB97X-D3(BJ) structures, with a shared spin–orbit shift and, unless the value is vertical, zero-point energy. A member may never have been made. Each ion has the lowest form that any start reached. Other isomers weren't searched for, and may lie lower. Thresholds of attachment aren't checked against measurements."], "members": [{"member": "e⁻ + BF(NH2)2 → BF(NH2) + NH2⁻", "ωB97M-V": 4.97, "PBE0-D3(BJ)": 4.88, "r²SCAN-D4": 4.71, "B2GP-PLYP-D3(BJ)": 4.86, "CCSD(T)": 4.82}, {"member": "e⁻ + AlF(NH2)2 → AlF(NH2) + NH2⁻", "ωB97M-V": 4.02, "PBE0-D3(BJ)": 3.85, "r²SCAN-D4": 3.8, "B2GP-PLYP-D3(BJ)": 3.91, "CCSD(T)": 3.89}, {"member": "e⁻ + InF(NH2)2 → InF(NH2) + NH2⁻", "ωB97M-V": 2.33, "PBE0-D3(BJ)": 2.29, "r²SCAN-D4": 2.16, "B2GP-PLYP-D3(BJ)": 2.29, "CCSD(T)": 2.3}, {"member": "e⁻ + SiF(NH2)2 → SiF(NH2) + NH2⁻", "ωB97M-V": 1.67, "PBE0-D3(BJ)": 2.04, "r²SCAN-D4": 2.09, "B2GP-PLYP-D3(BJ)": 1.86, "CCSD(T)": 1.74}, {"member": "e⁻ + GeF(NH2)2 → GeF(NH2) + NH2⁻", "ωB97M-V": 0.63, "PBE0-D3(BJ)": 0.87, "r²SCAN-D4": 0.86, "B2GP-PLYP-D3(BJ)": 0.71, "CCSD(T)": 0.64}, {"member": "e⁻ + SnF(NH2)2 → SnF(NH2) + NH2⁻", "ωB97M-V": 0.44, "PBE0-D3(BJ)": 0.63, "r²SCAN-D4": 0.66, "B2GP-PLYP-D3(BJ)": 0.4, "CCSD(T)": 0.38}], "agreement": {"margin": 0.05, "all methods": {"on_each_member's_sign": {"agree": 6, "disagree": 0}, "on_each_pair's_order": {"agree": 15, "disagree": 0}}, "PBE0-D3(BJ) against ωB97M-V": {"on_each_member's_sign": {"agree": 6, "disagree": 0}, "on_each_pair's_order": {"agree": 15, "disagree": 0}, "mean_difference": 0.0833, "mean_absolute_difference_as_percent_of_the_mean_size": 7.8, "mean_absolute_difference_in_changes_between_members_as_percent_of_their_mean_size": 11.7}, "r²SCAN-D4 against ωB97M-V": {"on_each_member's_sign": {"agree": 6, "disagree": 0}, "on_each_pair's_order": {"agree": 15, "disagree": 0}, "mean_difference": 0.0367, "mean_absolute_difference_as_percent_of_the_mean_size": 10.8, "mean_absolute_difference_in_changes_between_members_as_percent_of_their_mean_size": 15.4}, "B2GP-PLYP-D3(BJ) against ωB97M-V": {"on_each_member's_sign": {"agree": 6, "disagree": 0}, "on_each_pair's_order": {"agree": 15, "disagree": 0}, "mean_difference": -0.005, "mean_absolute_difference_as_percent_of_the_mean_size": 4.1, "mean_absolute_difference_in_changes_between_members_as_percent_of_their_mean_size": 6.2}, "CCSD(T) against ωB97M-V": {"on_each_member's_sign": {"agree": 6, "disagree": 0}, "on_each_pair's_order": {"agree": 15, "disagree": 0}, "mean_difference": -0.0483, "mean_absolute_difference_as_percent_of_the_mean_size": 3.2, "mean_absolute_difference_in_changes_between_members_as_percent_of_their_mean_size": 4.6}}}, {"quantity": "the threshold at 0 K of dissociative ionisation, in eV", "methods_and_checks": ["A threshold is the least energy that an electron has to bring for the parts at rest, with no barrier or resonance calculated, and a negative one means that the step gives out energy. Single points in PySCF, in a triple-zeta basis with diffuse functions (quadruple zeta for CCSD(T)), on ωB97X-D3(BJ) structures, with a shared spin–orbit shift and, unless the value is vertical, zero-point energy. A member may never have been made. Each ion has the lowest form that any start reached. Other isomers weren't searched for, and may lie lower. The check that follows covers only the members that are marked as within it. On 16 measured thresholds of dissociative ionisation (of halomethanes, three hydrides and three carbonyls), ωB97M-V is off by a mean of 0.25 eV (2.1%), which passes the limit of 3% that was set beforehand, as do its trends."], "members": [{"member": "e⁻ + BF(NH2)2 → BF(NH2)⁺ + NH2 + 2 e⁻", "ωB97M-V": 12.68, "PBE0-D3(BJ)": 12.7, "r²SCAN-D4": 12.59, "B2GP-PLYP-D3(BJ)": 12.67, "CCSD(T)": 12.74}, {"member": "e⁻ + AlF(NH2)2 → AlF(NH2)⁺ + NH2 + 2 e⁻", "ωB97M-V": 12.15, "PBE0-D3(BJ)": 12.09, "r²SCAN-D4": 12.07, "B2GP-PLYP-D3(BJ)": 12.14, "CCSD(T)": 12.2}, {"member": "e⁻ + InF(NH2)2 → InF(NH2)⁺ + NH2 + 2 e⁻", "ωB97M-V": 10.74, "PBE0-D3(BJ)": 10.59, "r²SCAN-D4": 10.55, "B2GP-PLYP-D3(BJ)": 10.71, "CCSD(T)": 10.79}, {"member": "e⁻ + SiF(NH2)2 → SiF(NH2)⁺ + NH2 + 2 e⁻", "ωB97M-V": 11.71, "PBE0-D3(BJ)": 11.76, "r²SCAN-D4": 11.67, "B2GP-PLYP-D3(BJ)": 11.72, "CCSD(T)": 11.81}, {"member": "e⁻ + GeF(NH2)2 → GeF(NH2)⁺ + NH2 + 2 e⁻", "ωB97M-V": 10.92, "PBE0-D3(BJ)": 10.98, "r²SCAN-D4": 10.97, "B2GP-PLYP-D3(BJ)": 11.0, "CCSD(T)": 11.09}, {"member": "e⁻ + SnF(NH2)2 → SnF(NH2)⁺ + NH2 + 2 e⁻", "ωB97M-V": 10.18, "PBE0-D3(BJ)": 10.15, "r²SCAN-D4": 10.17, "B2GP-PLYP-D3(BJ)": 10.09, "CCSD(T)": 10.22}], "agreement": {"margin": 0.05, "all methods": {"on_each_member's_sign": {"agree": 6, "disagree": 0}, "on_each_pair's_order": {"agree": 15, "disagree": 0}}, "PBE0-D3(BJ) against ωB97M-V": {"on_each_member's_sign": {"agree": 6, "disagree": 0}, "on_each_pair's_order": {"agree": 15, "disagree": 0}, "mean_difference": -0.0183, "mean_absolute_difference_as_percent_of_the_mean_size": 0.5, "mean_absolute_difference_in_changes_between_members_as_percent_of_their_mean_size": 8.2}, "r²SCAN-D4 against ωB97M-V": {"on_each_member's_sign": {"agree": 6, "disagree": 0}, "on_each_pair's_order": {"agree": 15, "disagree": 0}, "mean_difference": -0.06, "mean_absolute_difference_as_percent_of_the_mean_size": 0.7, "mean_absolute_difference_in_changes_between_members_as_percent_of_their_mean_size": 8.4}, "B2GP-PLYP-D3(BJ) against ωB97M-V": {"on_each_member's_sign": {"agree": 6, "disagree": 0}, "on_each_pair's_order": {"agree": 15, "disagree": 0}, "mean_difference": -0.00833, "mean_absolute_difference_as_percent_of_the_mean_size": 0.3, "mean_absolute_difference_in_changes_between_members_as_percent_of_their_mean_size": 5.5}, "CCSD(T) against ωB97M-V": {"on_each_member's_sign": {"agree": 6, "disagree": 0}, "on_each_pair's_order": {"agree": 15, "disagree": 0}, "mean_difference": 0.0783, "mean_absolute_difference_as_percent_of_the_mean_size": 0.7, "mean_absolute_difference_in_changes_between_members_as_percent_of_their_mean_size": 4.6}}}, {"quantity": "the threshold at 0 K of dissociative attachment, with the electron on what remains, in eV", "methods_and_checks": ["A threshold is the least energy that an electron has to bring for the parts at rest, with no barrier or resonance calculated, and a negative one means that the step gives out energy. Single points in PySCF, in a triple-zeta basis with diffuse functions (quadruple zeta for CCSD(T)), on ωB97X-D3(BJ) structures, with a shared spin–orbit shift and, unless the value is vertical, zero-point energy. A member may never have been made. Each ion has the lowest form that any start reached. Other isomers weren't searched for, and may lie lower. Thresholds of attachment aren't checked against measurements."], "members": [{"member": "e⁻ + BF(NH2)2 → BF(NH2)⁻ + NH2", "ωB97M-V": 5.15, "PBE0-D3(BJ)": 5.15, "r²SCAN-D4": 5.03, "B2GP-PLYP-D3(BJ)": 5.18, "CCSD(T)": 5.07}, {"member": "e⁻ + AlF(NH2)2 → AlF(NH2)⁻ + NH2", "ωB97M-V": 3.15, "PBE0-D3(BJ)": 3.04, "r²SCAN-D4": 3.07, "B2GP-PLYP-D3(BJ)": 3.2, "CCSD(T)": 3.13}, {"member": "e⁻ + InF(NH2)2 → InF(NH2)⁻ + NH2", "ωB97M-V": 0.6, "PBE0-D3(BJ)": 0.55, "r²SCAN-D4": 0.43, "B2GP-PLYP-D3(BJ)": 0.52, "CCSD(T)": 0.57}, {"member": "e⁻ + SiF(NH2)2 → SiF(NH2)⁻ + NH2", "ωB97M-V": 2.74, "PBE0-D3(BJ)": 2.75, "r²SCAN-D4": 2.76, "B2GP-PLYP-D3(BJ)": 2.85, "CCSD(T)": 2.79}, {"member": "e⁻ + GeF(NH2)2 → GeF(NH2)⁻ + NH2", "ωB97M-V": 1.21, "PBE0-D3(BJ)": 1.22, "r²SCAN-D4": 1.18, "B2GP-PLYP-D3(BJ)": 1.27, "CCSD(T)": 1.25}, {"member": "e⁻ + SnF(NH2)2 → SnF(NH2)⁻ + NH2", "ωB97M-V": 0.57, "PBE0-D3(BJ)": 0.57, "r²SCAN-D4": 0.57, "B2GP-PLYP-D3(BJ)": 0.54, "CCSD(T)": 0.55}], "agreement": {"margin": 0.05, "all methods": {"on_each_member's_sign": {"agree": 6, "disagree": 0}, "on_each_pair's_order": {"agree": 14, "disagree": 0, "too_close_to_tell": 1}}, "PBE0-D3(BJ) against ωB97M-V": {"on_each_member's_sign": {"agree": 6, "disagree": 0}, "on_each_pair's_order": {"agree": 14, "disagree": 0, "too_close_to_tell": 1}, "mean_difference": -0.0233, "mean_absolute_difference_as_percent_of_the_mean_size": 1.3, "mean_absolute_difference_in_changes_between_members_as_percent_of_their_mean_size": 2.4}, "r²SCAN-D4 against ωB97M-V": {"on_each_member's_sign": {"agree": 6, "disagree": 0}, "on_each_pair's_order": {"agree": 14, "disagree": 0, "too_close_to_tell": 1}, "mean_difference": -0.0633, "mean_absolute_difference_as_percent_of_the_mean_size": 3.1, "mean_absolute_difference_in_changes_between_members_as_percent_of_their_mean_size": 4.2}, "B2GP-PLYP-D3(BJ) against ωB97M-V": {"on_each_member's_sign": {"agree": 6, "disagree": 0}, "on_each_pair's_order": {"agree": 14, "disagree": 0, "too_close_to_tell": 1}, "mean_difference": 0.0233, "mean_absolute_difference_as_percent_of_the_mean_size": 2.7, "mean_absolute_difference_in_changes_between_members_as_percent_of_their_mean_size": 3.9}, "CCSD(T) against ωB97M-V": {"on_each_member's_sign": {"agree": 6, "disagree": 0}, "on_each_pair's_order": {"agree": 14, "disagree": 0, "too_close_to_tell": 1}, "mean_difference": -0.01, "mean_absolute_difference_as_percent_of_the_mean_size": 1.8, "mean_absolute_difference_in_changes_between_members_as_percent_of_their_mean_size": 2.7}}}]}